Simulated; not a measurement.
{"molecule": "RuH(CO)4", "what": "The cross section and rate for the ionisation of tetracarbonylhydridoruthenium by electrons, with its polarisability, in the gas", "formula": "C4HO4Ru", "ligands": {"CO": "carbonyl"}, "about": "Each species is calculated as one molecule in vacuum, in its lowest form found. Molecules are chosen to fill series, and some have never been made.", "series": ["The ions of MH(CO)4, in the gas", "The ions of Ru(CO)4X, in the gas", "The ions of RuHₙ(CO)4, in the gas", "The ions of RuH(CO)ₙ, in the gas"], "method": {"structure": "The lowest form found of the neutral, a doublet, from starts that the learned potential OrbMol-v2 proposed. It was relaxed in ωB97X-D3(BJ), in PySCF.", "cross_section": "The binary-encounter-Bethe (BEB) model of Kim and Rudd (Phys. Rev. A 50, 3954), a formula with no fitted constant, on the binding and kinetic energies of Hartree–Fock orbitals from PySCF 2.15.1. Those are in def2-TZVP. The level with the largest share (98%) of the orbital that ωB97X-D3(BJ)'s ion lacks is moved to ωB97M-V's vertical ionisation energy, as is any that lies above that, and the others keep Hartree–Fock's energies, which are often too deep. The rates depend strongly on those levels, so they're rougher than the peak. It's the total over all the ions that a collision gives, but leaves out excitation followed by autoionisation. Orbitals of like energies are listed together. Atoms beyond Ne have that basis uncontracted, and SBKJC core potentials, after Huo and Kim (Chem. Phys. Lett. 319, 576). Ionisation from those cores is left out.", "on_G₀W₀'s_levels": "The same sum, on ωB97X-D3(BJ)'s orbitals in that basis, with their binding energies from PySCF's G₀W₀ (density-fitted, by analytic continuation), and with no level moved. Each estimates a band of the photoelectron spectrum, without spin–orbit coupling, though beyond about 20 eV a real band often breaks up into satellites. Levels that DFT puts deeper than 40 eV only keep DFT's energies, and are marked so. A level's make-up is Löwdin's, in the free atoms' orbitals. Each spin has levels of its own, which only roughly stand for the ion's multiplets.", "dipole_and_polarisability": "ωB97M-V without its VV10 term, in PySCF, with all electrons in x2c-TZVPPall and diffuse functions. The polarisability is the electronic part alone, from the dipole in small static fields."}, "checks_against_measurements": ["On 1 measured peak cross section of a transition metal's compound, BEB on Hartree–Fock's levels is off by 0.30 Å² (2.0%), but that is too few to judge. BEB on G₀W₀'s levels is off by 9.7%.", "The rates, and the cross sections away from the peak, aren't checked.", "On 23 measured first photoelectron bands of transition metals' compounds (mostly closed shells), G₀W₀ is off by a mean of 0.25 eV (2.6%) and at most 0.7 eV, which passes the limit of 5% that was set beforehand. Their deeper levels aren't checked.", "On 16 measured polarisabilities (of hydrides, halides, three metallocenes and OsO4), ωB97M-V is off by a mean of 0.31 Å³ (3.6%), which passes the limit of 6% that was set beforehand, as do its trends. It had no case like this one, so this counts as unchecked."], "vertical_ionisation_energy_eV": {"ωB97M-V": 7.67, "PBE0-D3(BJ)": 7.87, "r²SCAN-D4": 7.97, "B2GP-PLYP-D3(BJ)": 7.9}, "Hartree–Fock_orbitals_[binding_eV,kinetic_eV,electrons]": [[8.4, 44.7, 1, "moved to the ionisation energy"], [11.4, 50.8, 1], [11.4, 59.7, 2], [11.5, 41.8, 1], [11.8, 62.4, 1], [11.9, 40.4, 1], [12.1, 51.6, 1], [12.2, 62.4, 1], [16.9, 51.9, 2], [17.7, 53.5, 7], [18.0, 52.1, 6], [18.3, 51.1, 7], [19.2, 50.0, 2], [22.3, 70.2, 6], [22.7, 63.7, 2], [41.6, 77.9, 8], [60.5, 59.6, 3], [61.6, 59.6, 3], [88.4, 37.2, 2], [310.2, 436.2, 8], [562.5, 794.4, 8]], "BEB_cross_section_Å²": {"8 eV": 0.0314, "10 eV": 0.235, "12 eV": 0.508, "15 eV": 1.54, "20 eV": 3.56, "30 eV": 8.26, "50 eV": 12.8, "70 eV": 14.4, "100 eV": 14.8, "200 eV": 12.8, "500 eV": 8.01, "1000 eV": 4.99}, "its_peak": {"eV": 94, "Å²": 14.9}, "BEB_rate_coefficient_for_Maxwellian_electrons_m³_per_s": {"kT = 2 eV": {"value": 3.5e-16, "with_the_methods'_highest_and_lowest_ionisation_energies": [3e-16, 3.5e-16]}, "kT = 3 eV": {"value": 2.3e-15, "with_the_methods'_highest_and_lowest_ionisation_energies": [2.2e-15, 2.3e-15]}, "kT = 5 eV": {"value": 1.5e-14, "with_the_methods'_highest_and_lowest_ionisation_energies": [1.4e-14, 1.5e-14]}, "kT = 10 eV": {"value": 8.3e-14, "with_the_methods'_highest_and_lowest_ionisation_energies": [8.2e-14, 8.3e-14]}}, "on_G₀W₀'s_levels": {"G₀W₀_levels_[binding_eV,kinetic_eV,electrons,make-up]": [[7.6, 48.5, 1, "35% Ru 4d, 25% C 2p"], [9.8, 60.8, 2, "72% Ru 4d"], [10.1, 60.8, 3, "72% Ru 4d"], [10.4, 62.4, 1, "77% Ru 4d"], [11.0, 35.5, 2, "49% H 1s, 24% Ru 4d"], [14.7, 53.2, 2, "37% C 2s, 28% C 2p"], [15.9, 54.7, 4, "44% O 2p, 24% C 2p"], [16.2, 53.6, 12, "60% O 2p, 29% C 2p"], [16.6, 52.9, 6, "52% O 2p, 28% C 2p"], [19.2, 69.7, 6, "50% O 2p, 21% C 2s"], [19.5, 60.1, 2, "34% O 2p, 28% C 2s"], [35.2, 79.1, 8, "57% O 2s"], [54.1, 60.0, 6, "98% Ru 4p", "DFT's"], [77.6, 37.5, 2, "93% Ru 4s", "DFT's"], [283.5, 435.4, 8, "99% C 1s", "DFT's"], [525.7, 793.7, 8, "100% O 1s", "DFT's"]], "BEB_cross_section_Å²": {"8 eV": 0.0322, "10 eV": 0.243, "12 eV": 1.02, "15 eV": 2.31, "20 eV": 5.43, "30 eV": 11.0, "50 eV": 16.0, "70 eV": 17.6, "100 eV": 17.8, "200 eV": 15.0, "500 eV": 9.3, "1000 eV": 5.76}, "its_peak": {"eV": 88, "Å²": 17.9}, "BEB_rate_coefficient_for_Maxwellian_electrons_m³_per_s": {"kT = 2 eV": 5.2e-16, "kT = 3 eV": 3.6e-15, "kT = 5 eV": 2.1e-14, "kT = 10 eV": 1.1e-13}, "agreement": "Its first level, at 7.64 eV, is within 1% of ωB97M-V's vertical ionisation energy. Its peak is 20% above that on Hartree–Fock's levels, and its rate at kT = 3 eV is 52% above theirs."}, "in_ωB97M-V": {"dipole_moment_D": 0.79, "mean_polarisability_Å³": 14.7}, "atoms_in_ωB97X-D3(BJ)_Å": "Ru 0.000 0.000 0.000; H 0.472 0.319 -1.529; C -1.535 -0.770 -0.923; O -2.380 -1.240 -1.517; C -0.701 -0.196 1.840; O -1.098 -0.320 2.896; C 1.103 -1.553 -0.036; O 1.765 -2.476 -0.075; C 1.403 1.289 0.412; O 2.260 2.012 0.592", "run_times": ["ωB97X-D3(BJ) relaxations of a neutral species, with its vibrations, and its single points in four functionals and with spin–orbit coupling, and its ions at that structure, its Hartree–Fock orbitals and its dipole in small fields, in PySCF (10 atoms): 1,689 s on 8 vCPUs (AMD EPYC).", "ωB97X-D3(BJ) single points of a neutral and its cation, with the neutral's Hartree–Fock orbitals and G0W0 levels, in PySCF (10 atoms): 188 s on 8 vCPUs (Intel Xeon)."]}